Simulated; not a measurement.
{"formula": "Cu5ZnGa2", "space_group": "I4/mmm", "property": "optical response and colour of a metal", "method": {"name": "r²SCAN", "program": "dft", "known_error": "In our tests on 21 metals, its reflectance near 633 nm missed the measured one by 4 percentage points in the median, but by 19 to 28 in copper, TiN and AuAl₂, and in an earlier test by 38 in VN."}, "notes": ["The spectrum is that of independent particles, without local fields or spin–orbit coupling. The free electrons' damping isn't calculated, but taken as 0.1 eV. The transitions between bands are smeared by 0.1 eV, and their lifetimes, which would smooth peaks and dips, are left out.", "A reflectance is a flat surface's at normal incidence, and the colour is that of its mirror reflection in daylight. They and ε are means over polarisations. The film is free-standing and has that mean ε, and the sunlight is AM1.5G. The sphere is far smaller than the wavelength, and a value for a range is a mean over photon energy.", "r²SCAN puts the filled d bands of Cu too high, so any transitions from them begin too low, in a true metal by some tenths of an eV.", "The lowest plasmon is taken as the first energy at which ε₁ rises through zero with an ε₂ under 2, or under 5 if that zero is sharp. The strongest peak of energy loss can lie far higher. Over 8 eV ε₁ often grazes zero, so the plasmon can be many eV wide, and another zero could have counted. Its energy hasn't been tested against measurement."], "values": {"unscreened_plasma_energy_of_free_electrons_eV": 8.11, "least_unscreened_plasma_energy_over_polarisations_eV": 7.53, "polarisation_of_plasmon_and_onset": "across c", "lowest_plasmon_eV": 14.09, "interband_onset_eV": null, "reflectance_percent": {"450 nm": 63, "550 nm": 64, "633 nm": 64, "650 nm": 64}, "permittivity_at_633_nm": {"ε1": -9.4, "ε2": 18}, "interband_ε2": {"0.5 eV": 64, "0.75 eV": 30, "1 eV": 15, "1.25 eV": 12, "1.5 eV": 11, "2 eV": 17, "3 eV": 11, "5 eV": 7.2}, "plasmonic_quality_−ε1/ε2_at_633_nm": 0.52, "colour_CIELAB": {"L*": 84, "a*": 0, "b*": 0, "C*": 0}, "sunlight_absorbed_by_an_opaque_piece_percent": 25, "daylight_through_a_10_nm_film_percent": 23, "width_of_hyperbolic_range_eV": 0.0, "absorption_of_a_small_sphere_in_water_um2_per_um3": {"400 to 700 nm": 15, "700 to 1350 nm": 3.6}, "mean_interband_ε2_from_800_to_2500_nm": 23}, "structure": {"cell": {"a": 3.939, "c": 12.913}, "sites": [["Cu", "2a", 0, 0, 0], ["Cu", "8g", 0, 0.5, 0.1223], ["Zn", "2b", 0, 0, 0.5], ["Ga", "4e", 0, 0, 0.2478]], "relaxed_in": "r²SCAN", "starting_structure": "a calculated one from the Alexandria database"}, "ground_state": {"method": "r²SCAN", "program": "dft", "energy_above_hull_meV_per_atom": 61, "magnetic_order": "none"}, "notes_on_the_results": {"notes": ["The free electrons' plasma energy is 8.11 eV (8.4 across c and 7.5 along c). The plasmon is given for light polarised across c, where the crystal conducts best. With the transitions between bands, the lowest plasmon lies at 14.09 eV, where that polarisation's ε₁ rises through zero and ε₂, with the free electrons' part, is 0.97.", "Up to 8 eV, the mean ε₂ of the transitions between bands has local peaks of 17 at 2.0 eV and 7.4 at 4.7 eV. For light polarised across c, the ε₂ of the transitions between bands is already over 1 at 0.3 eV, the lowest energy that is looked at, so no onset is given. A clear window, in which it stays under 1 just above the plasmon, is looked for only where the plasmon lies under 5 eV.", "At 633 nm, depending on the polarisation, it reflects 61% across c and 70% along c, a contrast of 9 points.", "The absorption of a small sphere of it in water has no strong, clear peak between 0.5 and 5 eV, but rises to 71 μm² per μm³ by 5 eV. The sphere's plasmon needs ε₁ near −3.5 and a small ε₂.", "The remaining notes are on the crystal's structure and ground state.", "Another structure of this formula, one from Alexandria in space group I4/mmm too but with its atoms arranged differently, lies 25 meV per atom below the crystal."]}, "run_times": {"this_property": ["r²SCAN single point with independent-particle optics (8 atoms, 576 k-points, 101 bands, k·p interpolation between the k-points): 31 s on 4 vCPUs (AMD EPYC)."]}}